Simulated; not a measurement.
{"formula": "V2RhPd", "space_group": "P4/mmm", "property": "altermagnetism and spin splitting", "method": {"name": "r²SCAN", "program": "The DFT code and BoltzTraP2 26.3.1", "known_error": "Its classing of a given order agreed with a second analysis for all 137 antiferromagnets in our tests, and r²SCAN overstated the largest splitting by 40% in the one metal that we set against photoemission (Yang et al., arXiv:2405.12575)."}, "notes": ["In the calculated order, spins are opposed in all of the V–V pairs at 2.71 Å and in none at 3.76 Å. The real crystal's pattern can be another.", "The remaining notes are on the crystal's structure and ground state.", "r²SCAN can give a metal moments that are too large, or that the real one lacks, and can choose the wrong order."], "values": {"is_altermagnet": true, "largest_spin_moment_within_a_sphere_μB": 0.9, "wave_type": "d", "mean_splitting_in_the_top_1_eV_of_filled_states_eV": 0.077, "mean_splitting_in_the_bottom_1_eV_of_empty_states_eV": 0.077, "largest_splitting_in_those_filled_states_eV": 0.319, "largest_spin_polarisation_of_a_current_percent": 9, "is_clearly_below_other_sorts_of_order": false, "best_other_order_less_best_altermagnet_meV_per_magnetic_atom": 2.2}, "structure": {"cell": {"a": 3.827, "c": 3.761}, "sites": [["V", "2e", 0, 0.5, 0.5], ["Rh", "1a", 0, 0, 0], ["Pd", "1c", 0.5, 0.5, 0]], "relaxed_in": "r²SCAN", "starting_structure": "a calculated one from the Alexandria database"}, "ground_state": {"method": "r²SCAN", "program": "dft", "energy_above_hull_meV_per_atom": 70, "magnetic_order": "antiferromagnetic"}, "notes_on_the_results": {"notes": ["It is an altermagnet, of d-wave type. No translation or inversion takes one spin's atoms to the other's, but a fourfold rotation does. So the two spins' bands are split, with a sign that changes across two surfaces through Γ. Of the orders that were searched, the best that isn't an altermagnet lies within 4 meV per V of it, which is too close to rank. That compares the best order of each sort on the structure and k-points of the search's rougher runs, and so leaves out what each gains by relaxing. An order that alternates from cell to cell is no altermagnet. For each of the 5 distinct ways to double the cell, the one that is most like this order was also run, with no atom moved from this order's own relaxed structure. The lowest of those, which alternates across the (001) planes, lies 7.5 meV per V higher. The energy that is given for the best other order counts the lowest of the doubled cells too.", "The splittings leave out spin–orbit coupling, and are between each band and the same band of the other spin at its k-point. A mean splitting is over a mesh of 1,009 k-points that is skewed to keep off the planes where symmetry allows no splitting. The largest splitting found in the top 1 eV of the filled states is 0.32 eV, between −0.23 and +0.09 eV from the Fermi level, at R. Bands are paired in order of energy, which understates a splitting where they cross. By BoltzTraP2, at 300 K and with one relaxation time for both spins, a current is polarised by up to 9%, one way along [0 1 0] and the other way along [1 0 0]."]}, "run_times": {"this_property": ["r²SCAN single point with band energies (4 atoms, 4,050 k-points, bands at 504 k-points, spin-polarised): 25 s on 16 vCPUs (Intel Xeon).", "BoltzTraP2, band interpolation and Boltzmann transport for one spin (4 atoms, 6 bands, 559 irreducible k-points): 5 s on 16 vCPUs (Intel Xeon).", "r²SCAN single point, 8 runs (spin-polarised): from 19 s to 71 s (both of those: 8 atoms, 384 k-points) on 4 vCPUs (Intel Xeon), summing to 5.9 min.", "Together these used 32 vCPU-minutes."]}}